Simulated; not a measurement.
{"material": "amorphous Ba₂Ta₂O₇ on Si", "family": "amorphous insulators on silicon, germanium and other cubic channels", "design": {"channel": "Si", "host": "Ta", "guest": "Ba", "share": 0.5, "nitrogen": 0}, "what": "one cell of amorphous Ba₂Ta₂O₇", "formula": "Ba18Ta18O63", "method": "Quenched from the melt with the learned potential PET-MAD, which also gave the vibrations, and relaxed with its cell in r²SCAN (our DFT code). The gap with vibrations is from one snapshot, so its difference from the gap at rest is noisy. A gap is at Γ. It passes over one filled level for every 20 anions, and up to as many empty ones that are spread over fewer than ten atoms. The optical permittivity is from r²SCAN in VASP.", "check_against_measurements": {"summary": "This method failed its check, against internal photoemission from one group on 12 channels and photoemission from seven groups on silicon. Between channels, a change in the insulator's conduction edge over the channel's valence edge was 0.68 eV off (root mean square), where 0.5 was allowed and predicting no change gives 0.70. A change of insulator was 0.69 eV off for electrons, against 0.64, and 0.87 for holes, against 0.92. Without silica, both were about twice as far off as predicting no change. Against internal photoemission, the conduction edges of insulators other than silica lay 0.5 eV too low on silicon, on average, and 0.5 eV too high on germanium. Barriers for holes were 0.7 eV too high on average, and Al₂O₃'s and HfO₂'s on silicon 0.9 to 2.3 eV too high. Nine of the alloy channels weren't compared, SiGe among them. The channel's gap, which the barrier for electrons subtracts, is unchecked, as are the density, the permittivity and the bonds.", "properties": {}}, "caveats": ["By our own rule, a cell is partly crystallised if its cations' strongest Bragg peak is over half a perfect crystal's. Glassy ones have 0.15 to 0.4 of it, and some lie between.", "The hybrid's gaps of these glasses can miss those of real films by about 2 eV either way. Silica's is 9.9 eV against a measured 8.9 (Afanas'ev and Stesmans, 2000)."], "quench_ps": 14.1, "partly_crystallised": false, "density_g_cm3": 5.968, "optical_permittivity_zz": 3.215, "gap_ev": {"r2scan": 4.2, "hse06": 5.242, "dielectric_dependent_pbe0": 6.555, "dielectric_dependent_pbe0_with_vibrations": 5.906}, "cations": {"Ba": {"anions_around": 6.667, "median_bond_angstrom": 2.75}, "Ta": {"anions_around": 5.278, "median_bond_angstrom": 1.922}}, "largest_force_left_ev_angstrom": 0.073, "structure_from_learned_potential": {"lattice_angstrom": [[12.415, 0.0, 0.0], [0.0, 12.415, 0.0], [0.0, 0.0, 12.415]], "sites_fractional": [["O", 0.2664, 0.9824, 0.9062], ["Ba", 0.576, 0.4142, 0.9012], ["Ba", 0.4223, 0.4028, 0.2926], ["Ba", 0.8443, 0.9226, 0.8628], ["O", 0.9415, 0.5774, 0.008], ["O", 0.713, 0.0985, 0.9053], ["O", 0.8799, 0.4935, 0.55], ["Ba", 0.2657, 0.3164, 0.6753], ["Ba", 0.0243, 0.0882, 0.6067], ["Ta", 0.7518, 0.0437, 0.528], ["O", 0.4721, 0.0359, 0.2673], ["O", 0.778, 0.7147, 0.6452], ["Ba", 0.2704, 0.163, 0.0146], ["Ta", 0.5156, 0.1405, 0.1731], ["O", 0.9647, 0.9626, 0.2586], ["O", 0.8707, 0.0867, 0.4545], ["O", 0.4495, 0.1934, 0.5785], ["O", 0.3394, 0.1586, 0.8097], ["Ta", 0.6635, 0.5948, 0.2576], ["O", 0.02, 0.8415, 0.9026], ["Ta", 0.6465, 0.7074, 0.862], ["Ba", 0.5224, 0.0185, 0.8413], ["O", 0.8176, 0.3055, 0.3614], ["O", 0.1112, 0.7679, 0.3077], ["O", 0.6475, 0.8497, 0.8206], ["Ta", 0.8689, 0.8063, 0.5773], ["O", 0.2026, 0.7539, 0.7867], ["Ta", 0.5848, 0.23, 0.6088], ["O", 0.3601, 0.4458, 0.8188], ["Ba", 0.9768, 0.3658, 0.9744], ["O", 0.5897, 0.2496, 0.2844], ["O", 0.8383, 0.7875, 0.0825], ["Ta", 0.1627, 0.361, 0.2113], ["O", 0.5923, 0.6124, 0.7611], ["O", 0.392, 0.2258, 0.1833], ["O", 0.5967, 0.2638, 0.7571], ["O", 0.2301, 0.1166, 0.6137], ["Ba", 0.3785, 0.6525, 0.7689], ["O", 0.4729, 0.0716, 0.0436], ["O", 0.9643, 0.4381, 0.771], ["O", 0.8015, 0.701, 0.8838], ["O", 0.0969, 0.2519, 0.1357], ["Ta", 0.817, 0.6503, 0.0404], ["O", 0.6914, 0.9361, 0.4547], ["O", 0.1378, 0.5752, 0.5291], ["O", 0.1257, 0.9692, 0.4458], ["Ba", 0.9832, 0.5886, 0.3902], ["O", 0.3724, 0.9407, 0.6982], ["O", 0.2121, 0.8042, 0.0181], ["Ba", 0.1945, 0.8151, 0.581], ["O", 0.6661, 0.5997, 0.993], ["O", 0.6796, 0.1031, 0.6692], ["Ta", 0.6768, 0.3131, 0.3876], ["O", 0.8393, 0.9522, 0.6278], ["O", 0.6128, 0.7156, 0.1699], ["O", 0.3493, 0.6711, 0.5554], ["O", 0.0383, 0.3029, 0.5925], ["O", 0.6758, 0.6773, 0.3776], ["O", 0.6509, 0.4623, 0.3503], ["Ba", 0.3643, 0.9038, 0.118], ["O", 0.2645, 0.4256, 0.1151], ["O", 0.5129, 0.7321, 0.9471], ["O", 0.0596, 0.4642, 0.2344], ["O", 0.1935, 0.3341, 0.9214], ["O", 0.8536, 0.2336, 0.0889], ["Ta", 0.7656, 0.1996, 0.7852], ["Ta", 0.2734, 0.0414, 0.7393], ["Ta", 0.2783, 0.5598, 0.4813], ["Ta", 0.0975, 0.9168, 0.3074], ["O", 0.6826, 0.0887, 0.1436], ["Ba", 0.1784, 0.6464, 0.1468], ["Ta", 0.2802, 0.4539, 0.9487], ["O", 0.6107, 0.3607, 0.5313], ["Ba", 0.0072, 0.6418, 0.8054], ["O", 0.8843, 0.7765, 0.433], ["Ba", 0.9381, 0.1692, 0.2651], ["O", 0.771, 0.2998, 0.8987], ["Ba", 0.7671, 0.8669, 0.271], ["O", 0.22, 0.3003, 0.3339], ["O", 0.387, 0.7025, 0.1457], ["Ba", 0.6657, 0.5719, 0.5566], ["O", 0.6012, 0.2699, 0.0569], ["O", 0.5424, 0.5258, 0.1809], ["O", 0.2086, 0.9866, 0.2329], ["O", 0.895, 0.1321, 0.7839], ["O", 0.3444, 0.433, 0.5212], ["O", 0.4219, 0.5284, 0.0013], ["Ta", 0.4993, 0.6401, 0.0783], ["O", 0.6643, 0.1722, 0.4785], ["O", 0.7989, 0.5857, 0.1899], ["O", 0.9993, 0.777, 0.6383], ["Ta", 0.1662, 0.8596, 0.8868], ["Ta", 0.7229, 0.187, 0.0368], ["Ba", 0.3085, 0.1127, 0.3951], ["O", 0.1887, 0.5648, 0.9307], ["O", 0.1354, 0.9679, 0.749], ["O", 0.7992, 0.2937, 0.661], ["O", 0.2808, 0.5592, 0.3315], ["Ta", 0.9239, 0.3832, 0.6394]]}, "structure_after_r2scan": {"lattice_angstrom": [[12.854, 0.17, -0.261], [0.17, 13.111, -0.36], [-0.261, -0.36, 11.14]], "sites_fractional": [["O", 0.2593, 0.9697, 0.9069], ["Ba", 0.5532, 0.4092, 0.9365], ["Ba", 0.4556, 0.3749, 0.3292], ["Ba", 0.83, 0.8684, 0.8434], ["O", 0.9215, 0.5577, 0.9582], ["O", 0.7374, 0.1105, 0.9187], ["O", 0.9119, 0.4975, 0.5721], ["Ba", 0.2161, 0.3093, 0.68], ["Ba", 0.0286, 0.0638, 0.6357], ["Ta", 0.764, 0.0563, 0.5283], ["O", 0.4873, 0.0213, 0.3037], ["O", 0.8338, 0.7395, 0.6251], ["Ba", 0.2681, 0.1615, 0.0412], ["Ta", 0.516, 0.1141, 0.1972], ["O", 0.9741, 0.0023, 0.2072], ["O", 0.8849, 0.0894, 0.4683], ["O", 0.4793, 0.2364, 0.543], ["O", 0.3573, 0.1404, 0.837], ["Ta", 0.6682, 0.579, 0.2513], ["O", 0.0261, 0.8649, 0.8906], ["Ta", 0.6025, 0.7072, 0.8867], ["Ba", 0.5431, 0.0432, 0.8464], ["O", 0.8533, 0.3256, 0.4319], ["O", 0.1381, 0.8249, 0.2671], ["O", 0.6229, 0.8449, 0.8739], ["Ta", 0.8593, 0.8392, 0.5203], ["O", 0.1702, 0.7397, 0.7378], ["Ta", 0.6134, 0.2603, 0.5885], ["O", 0.3579, 0.4178, 0.8354], ["Ba", 0.9867, 0.3601, 0.9785], ["O", 0.6067, 0.2354, 0.263], ["O", 0.8422, 0.7639, 0.0504], ["Ta", 0.1799, 0.3721, 0.2474], ["O", 0.5452, 0.6405, 0.7532], ["O", 0.4001, 0.2019, 0.2292], ["O", 0.6172, 0.3023, 0.7547], ["O", 0.2292, 0.1164, 0.6301], ["Ba", 0.3343, 0.6312, 0.7914], ["O", 0.4597, 0.0501, 0.0555], ["O", 0.9987, 0.397, 0.7557], ["O", 0.7519, 0.6729, 0.8482], ["O", 0.1031, 0.2758, 0.1515], ["Ta", 0.808, 0.6321, 0.0093], ["O", 0.7373, 0.9338, 0.4387], ["O", 0.118, 0.6424, 0.4422], ["O", 0.1278, 0.0188, 0.4142], ["Ba", 0.9334, 0.5814, 0.3692], ["O", 0.4024, 0.9652, 0.6802], ["O", 0.2307, 0.7751, 0.9753], ["Ba", 0.1917, 0.823, 0.5172], ["O", 0.651, 0.5949, 0.0012], ["O", 0.6914, 0.1318, 0.6735], ["Ta", 0.7266, 0.3052, 0.3431], ["O", 0.8277, 0.97, 0.6466], ["O", 0.5925, 0.7, 0.2065], ["O", 0.3262, 0.6547, 0.5465], ["O", 0.029, 0.2668, 0.5586], ["O", 0.7001, 0.6098, 0.407], ["O", 0.702, 0.428, 0.2705], ["Ba", 0.3615, 0.8909, 0.1047], ["O", 0.2876, 0.3848, 0.1301], ["O", 0.4794, 0.7217, 0.9874], ["O", 0.0781, 0.4757, 0.2419], ["O", 0.1862, 0.3208, 0.9149], ["O", 0.8025, 0.2404, 0.2032], ["Ta", 0.7746, 0.2194, 0.8069], ["Ta", 0.2928, 0.0331, 0.7472], ["Ta", 0.2303, 0.5627, 0.4907], ["Ta", 0.1074, 0.9626, 0.2597], ["O", 0.6699, 0.0681, 0.1375], ["Ba", 0.1672, 0.6582, 0.1433], ["Ta", 0.2691, 0.4319, 0.963], ["O", 0.6365, 0.3704, 0.4878], ["Ba", 0.0293, 0.5948, 0.7523], ["O", 0.8662, 0.7741, 0.3688], ["Ba", 0.996, 0.1993, 0.3305], ["O", 0.7692, 0.3005, 0.956], ["Ba", 0.7967, 0.9063, 0.2145], ["O", 0.1988, 0.2886, 0.377], ["O", 0.3615, 0.7037, 0.2079], ["Ba", 0.7152, 0.572, 0.6236], ["O", 0.5757, 0.2352, 0.0306], ["O", 0.5293, 0.5198, 0.2052], ["O", 0.2178, 0.0213, 0.1882], ["O", 0.9106, 0.1843, 0.805], ["O", 0.197, 0.5021, 0.6298], ["O", 0.3844, 0.5404, 0.0286], ["Ta", 0.463, 0.6382, 0.1257], ["O", 0.6947, 0.1805, 0.4611], ["O", 0.7989, 0.5862, 0.1742], ["O", 0.9952, 0.8692, 0.547], ["Ta", 0.1624, 0.8514, 0.8534], ["Ta", 0.7077, 0.19, 0.0693], ["Ba", 0.3197, 0.1137, 0.417], ["O", 0.1741, 0.5362, 0.9355], ["O", 0.1701, 0.9395, 0.7103], ["O", 0.7977, 0.3133, 0.6722], ["O", 0.2786, 0.4774, 0.3603], ["Ta", 0.9265, 0.3589, 0.6121]]}, "run_times": ["r²SCAN and HSE06 on the channel's crystal in our DFT code (8 atoms): 26 s on 16 vCPUs (Intel Xeon).", "melt, quench and vibrations of the glass with PET-MAD, 6 runs (99 atoms): 1,516 to 2,154 s each on 4 vCPUs (AMD EPYC).", "r²SCAN relaxation of the glass in our DFT code, 6 runs (99 atoms): 281 to 821 s each on 16 vCPUs (AMD EPYC, Intel Xeon).", "levels of the glass in our DFT code, once with HSE06 and twice with dielectric-dependent PBE0, 6 runs (99 atoms): 267 to 786 s each on 16 vCPUs (AMD EPYC, Intel Xeon).", "melt and quench of the insulator on the channel with PET-MAD, 10 runs (203 atoms): 536 to 1,494 s each on 16 vCPUs (AMD EPYC, Intel Xeon).", "r²SCAN relaxation of the stack in our DFT code, 10 runs (203 atoms): 139 to 433 s each on 16 vCPUs (AMD EPYC, Intel Xeon)."]}